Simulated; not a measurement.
{"formula": "YCo(CN)6", "space_group": "P6_3/mmc", "property": "spin–orbit splittings at the band edges", "method": {"name": "r²SCAN with spin–orbit coupling", "program": "dft", "known_error": "In our tests on 11 semiconductors with no atom heavier than tellurium, r²SCAN's split-off energies were typically 5% under the measured ones (in Carrier and Wei, arXiv:cond-mat/0403409), while its gaps are usually too narrow, and its spin splittings have had only one test against measurement (Sakano et al., arXiv:1205.3005)."}, "notes": ["The bands, and so the gap, were made self-consistent with spin–orbit coupling, with no atom moved.", "The crystal has an inversion, which with time reversal keeps every level twofold, so no band's spins are split.", "The remaining notes are on the crystal's structure and ground state.", "The gap in r²SCAN is typically 20 to 30% too narrow, by our tests.", "r²SCAN puts the magnetic metals Cr, Fe and Co too low in energy beside many of their compounds, so this crystal's energy above the hull may be too high."], "structure": {"cell": {"a": 7.413, "c": 13.001}, "sites": [["Y", "2c", "1/3", "2/3", 0.25], ["Co", "2a", 0, 0, 0], ["C", "12k", 0.1183, 0.2366, 0.0833], ["N", "12k", 0.191, 0.382, 0.136]], "relaxed_in": "r²SCAN", "starting_structure": "a calculated one from the Materials Cloud three-dimensional crystals database, as copied in the data set Massive Atomic Diversity"}, "values": {"r²SCAN_gap_without_the_coupling_eV": 4.72, "r²SCAN_gap_with_the_coupling_eV": 4.71, "valence_top_at": "M", "conduction_bottom_at": "Γ", "valence_spin_splitting_meV": 0, "valence_spin_splitting_coefficient_α_eV_Å": 0, "conduction_spin_splitting_meV": 0, "conduction_spin_splitting_coefficient_α_eV_Å": 0}, "ground_state": {"method": "r²SCAN", "program": "dft", "energy_above_hull_meV_per_atom": 235, "magnetic_order": "none"}, "notes_on_the_results": {"notes": ["Without the coupling, neither edge is a threefold level that lies clear of the other bands, so no split-off energy is given."]}, "run_times": {"this_property": ["r²SCAN+SOC single point with band energies (28 atoms, 18 k-points, with a search for the band edges over many further k-points): 21 s on 16 vCPUs (AMD EPYC)."]}}